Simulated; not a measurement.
{"formula": "Cu2CdSnTe4", "space_group": "I-42m", "property": "point defect", "of": {"defect": "Cd on Cu's site"}, "method": {"name": "HSE06 supercell at one k-point, with the atoms held where r²SCAN+rVV10 left them after a search in PBEsol, and corrected for its size", "program": "VASP 6.6.1, with our DFT code for the band gap and the permittivities, and pydefect 0.10.1 for the correction", "known_error": "This sort of defect wasn't checked systematically, but donors' levels deeper than 0.1 eV were 0.3 eV from measured ones on average, and anion vacancies' 0.5 eV."}, "notes": ["Charges from +1 to −1 were calculated, in a supercell of 48 atoms whose images lie 11.6 Å apart. There, at one mean-value k-point, away from Γ, VASP relaxed eight defect structures with PBEsol, and then, with r²SCAN+rVV10, the best at each charge that the defect held. A relaxation stops, often at its first step in the second functional, once it is predicted to gain under 4 meV more in the first or 8 meV in the second, and that gain is counted. One that runs out of steps may have up to 50 meV left. The size correction (after Kumagai and Oba) uses a static permittivity of 12.9 to 13.7 by axis, from our DFT code's perturbation theory with r²SCAN. That functional gives this crystal a direct gap of only 0.21 eV, so the permittivity is a rough one, from a coarse k-mesh that avoids the points of high symmetry.", "Only the nearest neighbours are listed, so longer bonds may be left out.", "A shallow level's depth isn't the hybrid's own, since the model takes its mass and permittivity from the study in r²SCAN.", "The remaining notes are on the crystal's structure and ground state.", "r²SCAN+rVV10 puts Cu's and Ag's filled d levels too high, so such a compound's gap is typically 0.6 to 1.1 eV too narrow, and can close.", "With spin–orbit coupling a gap in r²SCAN+rVV10 is usually too narrow, so it needn't be nearer the real one than the gap without."], "caution": "Some of these results are doubtful; see the notes after them.", "structure": {"cell": {"a": 6.218, "c": 12.299}, "sites": [["Cu", "4d", 0, 0.5, 0.25], ["Cd", "2a", 0, 0, 0], ["Sn", "2b", 0, 0, 0.5], ["Te", "8i", 0.2479, 0.2479, 0.358]], "relaxed_in": "r²SCAN+rVV10", "starting_structure": "a calculated one from the Materials Project"}, "values": {"host_band_gap_eV": 0.71, "stable_charges": [1, 0], "transition_levels": [{"charges": "+1/0", "above_valence_band_eV": 0.69, "below_conduction_band_eV": 0.02, "kind": "shallow donor"}]}, "ground_state": {"method": "r²SCAN+rVV10", "program": "our DFT code", "energy_above_hull_meV_per_atom": 12, "magnetic_order": "none"}, "notes_on_the_results": {"notes": ["VASP then ran HSE06 on two of the defect's structures and on the perfect cell, with the atoms held. Those are the states that were stable in r²SCAN or might become so, and the hybrid hasn't tested any other charge. The valence-band top is the perfect cell's highest level, moved by r²SCAN's step from its k-point to the true top, and the gap of 0.7 eV is HSE06's by our DFT code. Spin–orbit coupling is left out, and may narrow that gap by up to a few tenths of an eV.", "As the Fermi level rises through the gap, the defect's charge goes from +1 to 0. (+1/0) is shallow: no deeper state of its electron was found, and a hydrogen-like model with a calculated band mass of 0.21 free-electron masses binds it by roughly 0.016 eV. No negative state was found to be stable in the gap.", "Counting from the valence-band top, the study from r²SCAN+rVV10's energies, in the same gap, has (+1/0) shallow, about 0.016 eV from the conduction-band bottom by a hydrogen-like model.", "At a charge of +1, it has 4 Te at 2.81 Å, where Cu had 4 Te at 2.57 Å.", "In HSE06 some of the charge is in a band at a charge of 0, so that state is left out.", "At a charge of −1 the extra electrons spread widely from each of the search's usual starting structures that settled in PBEsol, whose conduction band lies too low. So four distorted starting structures were relaxed again at a k-point where that band lies 0.20 eV higher. The lowest structure that kept those electrons localised gave no such state back at the usual k-point, with its atoms held. A DX centre isn't ruled out.", "These further numbers aren't settled. A state at a charge of 0 isn't counted, since some of the charge is in a band. If it is counted, then by HSE06's own states, at +1 and 0, (+1/0) lies 0.39 eV inside the conduction band. The energy of so spread an electron depends on the cell. At its one k-point, the perfect crystal's lowest empty level lies 0.57 eV above the conduction-band bottom, and the electron gains up to 0.09 eV by exchange with itself."]}, "run_times": {"this_property": ["Our DFT code, r²SCAN single point, 2 runs (8 atoms): 9 s (36 k-points) and 13 s (144 k-points) on 4 vCPUs (AMD EPYC).", "Our DFT code, r²SCAN single point with band energies, 4 runs (8 atoms): from 9 s (5×5×5 k-mesh, bands at 3 k-points) to 23 s (5×5×5 k-mesh, bands at 61 k-points) on 4 vCPUs (AMD EPYC), summing to 54 s.", "Our DFT code, HSE06 single point with band energies, 2 runs (8 atoms, 75 k-points): 79 s (bands at 2 k-points) and 1.8 min (bands at 3 k-points) on 16 vCPUs (AMD EPYC).", "Our DFT code, HSE06 single point (8 atoms, 75 k-points): 40 s on 16 vCPUs (AMD EPYC).", "Our DFT code, r²SCAN DFPT permittivity and Born charges with their ground state (8 atoms, 32 k-points): 8.8 min on 4 vCPUs (AMD EPYC).", "Our DFT code, r²SCAN DFPT Γ-point phonons with their ground state (8 atoms, 32 k-points): 29 min on 4 vCPUs (AMD EPYC).", "pydefect, finite-size charge corrections, 9 runs: 2 to 3 s each on 4 vCPUs, summing to 19 s.", "Its runs, timed or not, include those on the perfect crystal, and the semilocal search for the defect's structures."]}}